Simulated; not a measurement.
{"formula": "LaO(NO3)", "space_group": "Pmmn", "property": "band gap under pressure", "method": {"name": "r²SCAN, from cells of slightly less and more volume with the shape and atoms relaxed, at 0 K", "program": "dft", "known_error": "In our tests of r²SCAN on nine mostly stiff crystals without moments, the gap's dE/d ln V was on average 1.0 eV from the measured one and its dE/dP 7 meV per GPa, though a soft crystal's error per GPa can be many times that."}, "notes": ["The remaining notes are on the crystal's structure and ground state.", "The gap in r²SCAN is typically 20 to 30% too narrow, by our tests."], "caution": "Some of these results are doubtful; see the notes after them.", "structure": {"origin_choice": 2, "cell": {"a": 4.025, "b": 4.77, "c": 8.069}, "sites": [["La", "2a", 0.25, 0.25, 0.1307], ["N", "2a", 0.25, 0.25, 0.6308], ["O", "2a", 0.25, 0.25, 0.4794], ["O", "2b", 0.25, 0.75, 0.0272], ["O", "4e", 0.25, 0.024, 0.7115]], "relaxed_in": "r²SCAN", "starting_structure": "a calculated one from the Materials Project"}, "values": {"gap_slope_with_pressure_meV_per_GPa": -40.6, "gap_slope_with_log_volume_eV": 3.06, "least_direct_gap_slope_with_log_volume_eV": 2.77, "hydrostatic_bulk_modulus_GPa": 75.4}, "ground_state": {"method": "r²SCAN", "program": "dft", "energy_above_hull_meV_per_atom": 40, "band_gap_eV": 3.0, "magnetic_order": "none"}, "notes_on_the_results": {"notes": ["With 2% less and more volume (steps of 0.02 in ln V), and the shape and atoms relaxed, the pressure changes by +1.66 and −1.35 GPa, which is a bulk modulus of 75.4 GPa. Each 1% of volume changes a by 0.06%, b by 0.19% and c by 0.74%.", "The r²SCAN gap changes by −58 meV when squeezed and by +64 meV when stretched, so dE/d ln V is 3.06 eV and dE/dP is −40.6 meV per GPa.", "The least direct gap changes by −53 meV when squeezed and by +58 meV when stretched, so its dE/d ln V is 2.77 eV and its dE/dP is −36.8 meV per GPa.", "A small strain leads to a lower energy, so the structure may be unstable, and these results are for it with its symmetry kept.", "The remaining notes are on the crystal's structure and ground state.", "The crystal lies 40 meV per atom above another structure of this formula, one built by analogy with a form of YNO₄, in space group Pcca."]}, "run_times": {"this_property": ["r²SCAN relaxation in a fixed cell, 8 runs (12 atoms, 252 k-points): from 8 s (1 step) to 14 s (6 steps) on 16 vCPUs (AMD EPYC), summing to 84 s.", "r²SCAN single point with band energies, 3 runs (12 atoms, 72 k-points): from 10 s to 13 s (both of those: bands at 59 k-points) on 4 vCPUs (AMD EPYC), summing to 36 s.", "Together these used 25 vCPU-minutes."]}}